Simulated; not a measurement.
{"formula": "AgRhS2", "space_group": "R3m", "property": "elastic stiffness", "method": {"name": "r²SCAN, from the stresses under strains of about 1% with the atoms relaxed, at 0 K", "program": "dft", "known_error": "In our tests of r²SCAN on semiconductors and insulators without moments, the bulk modulus was typically 6% from the measured one (167 crystals), and the shear modulus 4%, mostly too high (57)."}, "notes": ["The constants are the independent ones, in Voigt's notation, with x along a and y in the plane of a and b.", "The first three moduli are a polycrystal's, as Hill's means of Reuss's and Voigt's bounds, and they give the sound speeds and the Debye temperature. The hydrostatic bulk modulus is a single crystal's, in the limit of zero pressure. The minimum conductivity is Cahill's estimate of what vibrations alone would carry in the same solid fully disordered, at high temperature, and isn't the crystal's.", "An elastically stable crystal can still have unstable vibrations.", "The remaining notes are on the crystal's structure and ground state.", "r²SCAN puts Cu's and Ag's filled d levels too high, so such a compound's gap is typically 0.6 to 1.1 eV too narrow, and can close."], "caution": "The crystal's structure or ground state is in some doubt; see the notes after the results.", "values": {"bulk_modulus_GPa": 97.7, "shear_modulus_GPa": 28.3, "young_modulus_GPa": 77.3, "poisson_ratio": 0.37, "elastically_stable": true, "elastic_constants_GPa": {"C11": 146, "C12": 66.3, "C13": 74.3, "C33": 158, "C44": 17.4, "C14": 3.4}, "density_g_per_cm3": 6.28, "hydrostatic_bulk_modulus_GPa": 97.5, "bulk_modulus_bounds_GPa": [97.5, 97.8], "shear_modulus_bounds_GPa": [25.8, 30.7], "universal_anisotropy_index": 0.95, "bulk_over_shear_modulus": 3.46, "young_moduli_along_x_y_z_GPa": [102, 102, 106], "linear_compressibilities_along_x_y_z_per_TPa": [3.71, 3.71, 2.84], "longitudinal_sound_speed_km_per_s": 4.64, "transverse_sound_speed_km_per_s": 2.12, "mean_sound_speed_km_per_s": 2.39, "debye_temperature_K": 271, "minimum_lattice_thermal_conductivity_W_per_m_K": 0.72}, "structure": {"cell": {"a": 3.545, "c": 20.016}, "sites": [["Ag", "3a", 0, 0, 0], ["Rh", "3a", 0, 0, 0.1541], ["S", "3a", 0, 0, 0.4235], ["S", "3a", 0, 0, 0.8793]], "relaxed_in": "r²SCAN", "starting_structure": "a calculated one from the Alexandria database"}, "ground_state": {"method": "r²SCAN", "program": "dft", "energy_above_hull_meV_per_atom": 38, "magnetic_order": "none"}, "notes_on_the_results": {"notes": ["The remaining notes are on the crystal's structure and ground state.", "The crystal lies 38 meV per atom above another structure of this formula, one from OQMD in space group P2_1/m."]}, "run_times": {"this_property": ["r²SCAN relaxation in a fixed cell for the elastic constants, 4 runs (4 atoms, 722 k-points): from 15 s (3 steps) to 36 s (8 steps) on 16 vCPUs (Intel Xeon), summing to 95 s.", "r²SCAN relaxation in a fixed cell for the elastic constants (4 atoms, 722 k-points, 2 steps): 17 s on 4 vCPUs (Intel Xeon).", "r²SCAN single point for the elastic constants (4 atoms, 722 k-points): 9 s on 4 vCPUs (Intel Xeon).", "Together these used 27 vCPU-minutes."]}}